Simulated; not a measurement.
{"material": "amorphous Lu₀.₇Hf₀.₃O₁.₂N₀.₃ on GaN", "family": "amorphous insulators on GaN and silicon carbide", "design": {"channel": "GaN", "host": "Lu", "guest": "Hf", "share": 0.3, "nitrogen": 0.2}, "what": "one periodic stack of amorphous Lu₀.₇Hf₀.₃O₁.₂N₀.₃ and GaN(0001), with two interfaces", "formula": "Ga120Hf13Lu30H18N134O59", "method": "Quenched from the melt with the learned potential PET-MAD, and partly relaxed in r²SCAN with the channel's inner planes held. The barriers use this stack's line-up, HSE06 edges for the channel, and dielectric-dependent PBE0 edges for the vibrating glass. The channel is two mirrored halves, whose backs are capped with hydrogen and face each other across a gap.", "check_against_measurements": {"summary": "Barriers for holes were compared with 18 photoemission values from three groups, mostly of simple oxides on GaN. A change of insulator within one group's values was 0.63 eV off, against 1.03 eV for predicting no change, but among the metal oxides alone it was hardly better than predicting no change. Barriers for electrons failed the same check (1.6 eV off, no better than no change), and oxynitrides, the interface's own dipole and the other properties are unchecked.", "properties": {"barrier for holes": {"bar": "missed, with an error in a change of 0.63 eV, where 0.5 was allowed and predicting no change gives 1.03", "least_change_taken_as_resolved": "0.65 eV"}}, "failed": {"barrier for electrons": "an error in a change of 1.63 eV, against a bar of 0.50 and 1.60 for predicting no change"}}, "known_limit": "Against 12 measured cases on GaN and SiC, ten of this method's conduction edges were within about 0.8 eV, as often high as low. MgO's was about 3 eV too low, and that of an oxide of Al and Ti 1.5 eV too high. So a change in the barrier for electrons between insulators was no better than predicting none.", "caveats": ["By our own rule, a cell is partly crystallised if its cations' strongest Bragg peak is over half a perfect crystal's. Glassy ones have 0.15 to 0.4 of it, and some lie between.", "The hybrid's gaps of these glasses can miss those of real films by about 2 eV either way. Silica's is 9.9 eV against a measured 8.9 (Afanas'ev and Stesmans, 2000), and MgO's barriers on GaN are 2.3 eV for holes and 0.1 for electrons, against a measured 1.2 and 2.8 (Supardan and colleagues, 2019)."], "quench_ps": 13.8, "partly_crystallised": false, "strongest_bragg_peak_of_the_cations": 0.349, "barriers_ev": {"electrons": 1.591, "holes": -0.312}, "r2scan_gap_at_one_k_point_ev": 1.397, "largest_force_left_ev_angstrom": 0.069, "structure_from_learned_potential": {"lattice_angstrom": [[9.567, 5.524, 0.0], [-9.567, 5.524, 0.0], [0.0, 0.0, 47.079]], "sites_fractional": [["Ga", 0.0009, 0.5008, 0.595], ["Ga", 0.1638, 0.8321, 0.5961], ["Ga", 0.983, 0.0068, 0.596], ["Ga", 0.1689, 0.3391, 0.5876], ["Ga", 0.3323, 0.6702, 0.5941], ["Ga", 0.3312, 0.1624, 0.5965], ["Ga", 0.4879, 0.4871, 0.6005], ["Ga", 0.6584, 0.8216, 0.598], ["Ga", 0.4973, 0.9971, 0.598], ["Ga", 0.6626, 0.3285, 0.5967], ["Ga", 0.8291, 0.6653, 0.597], ["Ga", 0.8438, 0.156, 0.5963], ["N", 0.1635, 0.6673, 0.5813], ["N", 0.3316, 0.9978, 0.5828], ["N", 0.1629, 0.1659, 0.5831], ["N", 0.3348, 0.5042, 0.581], ["N", 0.4994, 0.8338, 0.5822], ["N", 0.4956, 0.3272, 0.5828], ["N", 0.6571, 0.6536, 0.5838], ["N", 0.8179, 0.9854, 0.5791], ["N", 0.6732, 0.1648, 0.5847], ["N", 0.8317, 0.4989, 0.5833], ["N", 0.9969, 0.8397, 0.5847], ["N", 0.9975, 0.332, 0.5816], ["Ga", 0.1667, 0.6671, 0.5403], ["Ga", 0.3339, 0.9996, 0.5412], ["Ga", 0.1665, 0.1644, 0.5401], ["Ga", 0.3367, 0.5029, 0.5396], ["Ga", 0.5017, 0.8347, 0.5411], ["Ga", 0.4998, 0.3335, 0.5414], ["Ga", 0.6651, 0.6652, 0.542], ["Ga", 0.8308, 0.9977, 0.5394], ["Ga", 0.6674, 0.1659, 0.542], ["Ga", 0.8324, 0.5, 0.5413], ["Ga", 0.9992, 0.8339, 0.5416], ["Ga", 0.9974, 0.3329, 0.5396], ["N", 0.0, 0.5, 0.5272], ["N", 0.1667, 0.8333, 0.5272], ["N", 0.0, 0.0, 0.5272], ["N", 0.1667, 0.3333, 0.5272], ["N", 0.3333, 0.6667, 0.5272], ["N", 0.3333, 0.1667, 0.5272], ["N", 0.5, 0.5, 0.5272], ["N", 0.6667, 0.8333, 0.5272], ["N", 0.5, 0.0, 0.5272], ["N", 0.6667, 0.3333, 0.5272], ["N", 0.8333, 0.6667, 0.5272], ["N", 0.8333, 0.1667, 0.5272], ["Ga", 0.0, 0.5, 0.4856], ["Ga", 0.1667, 0.8333, 0.4856], ["Ga", 0.0, 0.0, 0.4856], ["Ga", 0.1667, 0.3333, 0.4856], ["Ga", 0.3333, 0.6667, 0.4856], ["Ga", 0.3333, 0.1667, 0.4856], ["Ga", 0.5, 0.5, 0.4856], ["Ga", 0.6667, 0.8333, 0.4856], ["Ga", 0.5, 0.0, 0.4856], ["Ga", 0.6667, 0.3333, 0.4856], ["Ga", 0.8333, 0.6667, 0.4856], ["Ga", 0.8333, 0.1667, 0.4856], ["N", 0.1667, 0.6667, 0.472], ["N", 0.3333, 1.0, 0.472], ["N", 0.1667, 0.1667, 0.472], ["N", 0.3333, 0.5, 0.472], ["N", 0.5, 0.8333, 0.472], ["N", 0.5, 0.3333, 0.472], ["N", 0.6667, 0.6667, 0.472], ["N", 0.8333, 1.0, 0.472], ["N", 0.6667, 0.1667, 0.472], ["N", 0.8333, 0.5, 0.472], ["N", 0.0, 0.8333, 0.472], ["N", 1.0, 0.3333, 0.472], ["Ga", 0.1667, 0.6667, 0.4305], ["Ga", 0.3333, 1.0, 0.4305], ["Ga", 0.1667, 0.1667, 0.4305], ["Ga", 0.3333, 0.5, 0.4305], ["Ga", 0.5, 0.8333, 0.4305], ["Ga", 0.5, 0.3333, 0.4305], ["Ga", 0.6667, 0.6667, 0.4305], ["Ga", 0.8333, 1.0, 0.4305], ["Ga", 0.6667, 0.1667, 0.4305], ["Ga", 0.8333, 0.5, 0.4305], ["Ga", 0.0, 0.8333, 0.4305], ["Ga", 1.0, 0.3333, 0.4305], ["N", 0.0, 0.5, 0.4169], ["N", 0.1667, 0.8333, 0.4169], ["N", 0.0, 0.0, 0.4169], ["N", 0.1667, 0.3333, 0.4169], ["N", 0.3333, 0.6667, 0.4169], ["N", 0.3333, 0.1667, 0.4169], ["N", 0.5, 0.5, 0.4169], ["N", 0.6667, 0.8333, 0.4169], ["N", 0.5, 0.0, 0.4169], ["N", 0.6667, 0.3333, 0.4169], ["N", 0.8333, 0.6667, 0.4169], ["N", 0.8333, 0.1667, 0.4169], ["Ga", 0.0, 0.5, 0.3753], ["Ga", 0.1667, 0.8333, 0.3753], ["Ga", 0.0, 0.0, 0.3753], ["Ga", 0.1667, 0.3333, 0.3753], ["Ga", 0.3333, 0.6667, 0.3753], ["Ga", 0.3333, 0.1667, 0.3753], ["Ga", 0.5, 0.5, 0.3753], ["Ga", 0.6667, 0.8333, 0.3753], ["Ga", 0.5, 0.0, 0.3753], ["Ga", 0.6667, 0.3333, 0.3753], ["Ga", 0.8333, 0.6667, 0.3753], ["Ga", 0.8333, 0.1667, 0.3753], ["N", 0.1667, 0.6667, 0.3617], ["N", 0.3333, 1.0, 0.3617], ["N", 0.1667, 0.1667, 0.3617], ["N", 0.3333, 0.5, 0.3617], ["N", 0.5, 0.8333, 0.3617], ["N", 0.5, 0.3333, 0.3617], ["N", 0.6667, 0.6667, 0.3617], ["N", 0.8333, 1.0, 0.3617], ["N", 0.6667, 0.1667, 0.3617], ["N", 0.8333, 0.5, 0.3617], ["N", 0.0, 0.8333, 0.3617], ["N", 1.0, 0.3333, 0.3617], ["H", 0.3333, 1.0, 0.34], ["H", 0.1667, 0.1667, 0.34], ["H", 0.3333, 0.5, 0.34], ["H", 0.5, 0.8333, 0.34], ["H", 0.6667, 0.6667, 0.34], ["H", 0.6667, 0.1667, 0.34], ["H", 0.8333, 0.5, 0.34], ["H", 0.0, 0.8333, 0.34], ["H", 1.0, 0.3333, 0.34], ["Ga", 0.9967, 0.4933, 0.9994], ["Ga", 0.1727, 0.8356, 0.0087], ["Ga", 0.0009, 0.0041, 0.9983], ["Ga", 0.1717, 0.3353, 0.9951], ["Ga", 0.3288, 0.6806, 0.9976], ["Ga", 0.3309, 0.1634, 0.9996], ["Ga", 0.4957, 0.5009, 0.0072], ["Ga", 0.6543, 0.8233, 0.9964], ["Ga", 0.5078, 0.0061, 0.999], ["Ga", 0.6631, 0.3417, 0.9976], ["Ga", 0.8396, 0.6666, 0.0004], ["Ga", 0.8285, 0.165, 0.0062], ["N", 0.1589, 0.6617, 0.0157], ["N", 0.3395, 0.0026, 0.0148], ["N", 0.1671, 0.1698, 0.0126], ["N", 0.3306, 0.5083, 0.0122], ["N", 0.4994, 0.8355, 0.0139], ["N", 0.4944, 0.3321, 0.0143], ["N", 0.6698, 0.6655, 0.0133], ["N", 0.8265, 0.994, 0.012], ["N", 0.6688, 0.1784, 0.0144], ["N", 0.8325, 0.4976, 0.0135], ["N", 0.0029, 0.8381, 0.0136], ["N", 0.0026, 0.3293, 0.0125], ["Ga", 0.1661, 0.6643, 0.0566], ["Ga", 0.3365, 0.0023, 0.0563], ["Ga", 0.1669, 0.1679, 0.0542], ["Ga", 0.3305, 0.501, 0.0549], ["Ga", 0.5, 0.8334, 0.0546], ["Ga", 0.4998, 0.3317, 0.0559], ["Ga", 0.6684, 0.6684, 0.0556], ["Ga", 0.832, 0.9975, 0.0549], ["Ga", 0.6656, 0.1683, 0.0558], ["Ga", 0.833, 0.4987, 0.0548], ["Ga", 0.9989, 0.8341, 0.056], ["Ga", 0.0022, 0.3341, 0.0551], ["N", 0.0, 0.5, 0.0688], ["N", 0.1667, 0.8333, 0.0688], ["N", 0.0, 0.0, 0.0688], ["N", 0.1667, 0.3333, 0.0688], ["N", 0.3333, 0.6667, 0.0688], ["N", 0.3333, 0.1667, 0.0688], ["N", 0.5, 0.5, 0.0688], ["N", 0.6667, 0.8333, 0.0688], ["N", 0.5, 0.0, 0.0688], ["N", 0.6667, 0.3333, 0.0688], ["N", 0.8333, 0.6667, 0.0688], ["N", 0.8333, 0.1667, 0.0688], ["Ga", 0.0, 0.5, 0.1103], ["Ga", 0.1667, 0.8333, 0.1103], ["Ga", 0.0, 0.0, 0.1103], ["Ga", 0.1667, 0.3333, 0.1103], ["Ga", 0.3333, 0.6667, 0.1103], ["Ga", 0.3333, 0.1667, 0.1103], ["Ga", 0.5, 0.5, 0.1103], ["Ga", 0.6667, 0.8333, 0.1103], ["Ga", 0.5, 0.0, 0.1103], ["Ga", 0.6667, 0.3333, 0.1103], ["Ga", 0.8333, 0.6667, 0.1103], ["Ga", 0.8333, 0.1667, 0.1103], ["N", 0.1667, 0.6667, 0.1239], ["N", 0.3333, 1.0, 0.1239], ["N", 0.1667, 0.1667, 0.1239], ["N", 0.3333, 0.5, 0.1239], ["N", 0.5, 0.8333, 0.1239], ["N", 0.5, 0.3333, 0.1239], ["N", 0.6667, 0.6667, 0.1239], ["N", 0.8333, 1.0, 0.1239], ["N", 0.6667, 0.1667, 0.1239], ["N", 0.8333, 0.5, 0.1239], ["N", 0.0, 0.8333, 0.1239], ["N", 1.0, 0.3333, 0.1239], ["Ga", 0.1667, 0.6667, 0.1655], ["Ga", 0.3333, 1.0, 0.1655], ["Ga", 0.1667, 0.1667, 0.1655], ["Ga", 0.3333, 0.5, 0.1655], ["Ga", 0.5, 0.8333, 0.1655], ["Ga", 0.5, 0.3333, 0.1655], ["Ga", 0.6667, 0.6667, 0.1655], ["Ga", 0.8333, 1.0, 0.1655], ["Ga", 0.6667, 0.1667, 0.1655], ["Ga", 0.8333, 0.5, 0.1655], ["Ga", 0.0, 0.8333, 0.1655], ["Ga", 1.0, 0.3333, 0.1655], ["N", 0.0, 0.5, 0.1791], ["N", 0.1667, 0.8333, 0.1791], ["N", 0.0, 0.0, 0.1791], ["N", 0.1667, 0.3333, 0.1791], ["N", 0.3333, 0.6667, 0.1791], ["N", 0.3333, 0.1667, 0.1791], ["N", 0.5, 0.5, 0.1791], ["N", 0.6667, 0.8333, 0.1791], ["N", 0.5, 0.0, 0.1791], ["N", 0.6667, 0.3333, 0.1791], ["N", 0.8333, 0.6667, 0.1791], ["N", 0.8333, 0.1667, 0.1791], ["Ga", 0.0, 0.5, 0.2207], ["Ga", 0.1667, 0.8333, 0.2207], ["Ga", 0.0, 0.0, 0.2207], ["Ga", 0.1667, 0.3333, 0.2207], ["Ga", 0.3333, 0.6667, 0.2207], ["Ga", 0.3333, 0.1667, 0.2207], ["Ga", 0.5, 0.5, 0.2207], ["Ga", 0.6667, 0.8333, 0.2207], ["Ga", 0.5, 0.0, 0.2207], ["Ga", 0.6667, 0.3333, 0.2207], ["Ga", 0.8333, 0.6667, 0.2207], ["Ga", 0.8333, 0.1667, 0.2207], ["N", 0.1667, 0.6667, 0.2343], ["N", 0.3333, 1.0, 0.2343], ["N", 0.1667, 0.1667, 0.2343], ["N", 0.3333, 0.5, 0.2343], ["N", 0.5, 0.8333, 0.2343], ["N", 0.5, 0.3333, 0.2343], ["N", 0.6667, 0.6667, 0.2343], ["N", 0.8333, 1.0, 0.2343], ["N", 0.6667, 0.1667, 0.2343], ["N", 0.8333, 0.5, 0.2343], ["N", 0.0, 0.8333, 0.2343], ["N", 1.0, 0.3333, 0.2343], ["H", 0.3333, 1.0, 0.2559], ["H", 0.1667, 0.1667, 0.2559], ["H", 0.3333, 0.5, 0.2559], ["H", 0.5, 0.8333, 0.2559], ["H", 0.6667, 0.6667, 0.2559], ["H", 0.6667, 0.1667, 0.2559], ["H", 0.8333, 0.5, 0.2559], ["H", 0.0, 0.8333, 0.2559], ["H", 1.0, 0.3333, 0.2559], ["N", 0.423, 0.4435, 0.6385], ["Lu", 0.0017, 0.6988, 0.831], ["Lu", 0.4707, 0.6362, 0.6604], ["O", 0.3177, 0.7481, 0.7936], ["Lu", 0.5745, 0.7045, 0.8886], ["O", 0.0795, 0.3063, 0.812], ["N", 0.9612, 0.3431, 0.8647], ["Hf", 0.0908, 0.4746, 0.8349], ["O", 0.5759, 0.8593, 0.7998], ["O", 0.6538, 0.9327, 0.9058], ["Lu", 0.6647, 0.5965, 0.94], ["O", 0.0958, 0.2793, 0.6875], ["O", 0.2049, 0.3606, 0.957], ["O", 0.5026, 0.0036, 0.6369], ["Lu", 0.6067, 0.0654, 0.8801], ["O", 0.2601, 0.6081, 0.7403], ["O", 0.507, 0.4333, 0.8277], ["N", 0.0738, 0.0077, 0.6728], ["O", 0.1483, 0.89, 0.8578], ["Hf", 0.9581, 0.8346, 0.7701], ["Hf", 0.6917, 0.8808, 0.7231], ["O", 0.3963, 0.1226, 0.6876], ["N", 0.925, 0.4784, 0.8144], ["N", 0.5567, 0.0416, 0.9612], ["Lu", 0.4217, 0.2242, 0.7667], ["O", 0.4133, 0.5428, 0.7872], ["Hf", 0.6009, 0.5593, 0.7948], ["O", 0.0029, 0.0101, 0.9599], ["O", 0.8911, 0.6258, 0.87], ["Lu", 0.8332, 0.4935, 0.6567], ["O", 0.775, 0.0749, 0.8432], ["Lu", 0.084, 0.6377, 0.7263], ["O", 0.1473, 0.2664, 0.7431], ["N", 0.6141, 0.432, 0.7664], ["Lu", 0.51, 0.0339, 0.7065], ["O", 0.6252, 0.3675, 0.9601], ["Lu", 0.2388, 0.0449, 0.8236], ["O", 0.0907, 0.864, 0.7999], ["O", 0.3314, 0.6724, 0.6329], ["Lu", 0.206, 0.5322, 0.9352], ["O", 0.5312, 0.8972, 0.7433], ["O", 0.3871, 0.1937, 0.9074], ["N", 0.7647, 0.2058, 0.7879], ["Lu", 0.4992, 0.3313, 0.6659], ["O", 0.6352, 0.2519, 0.8527], ["Hf", 0.2929, 0.3575, 0.8198], ["O", 0.3023, 0.534, 0.8398], ["O", 0.4366, 0.8988, 0.8559], ["Lu", 0.0137, 0.1571, 0.862], ["O", 0.5126, 0.1272, 0.7443], ["Lu", 0.0654, 0.7088, 0.9465], ["Lu", 0.9671, 0.206, 0.7718], ["Hf", 0.487, 0.8568, 0.9385], ["O", 0.2797, 0.5834, 0.6833], ["O", 0.0909, 0.9638, 0.7428], ["O", 0.2958, 0.1408, 0.6357], ["Lu", 0.1838, 0.0996, 0.9293], ["O", 0.885, 0.9834, 0.7839], ["O", 0.2112, 0.8044, 0.6907], ["Hf", 0.234, 0.9754, 0.6648], ["O", 0.124, 0.8815, 0.9172], ["O", 0.3819, 0.6864, 0.9076], ["Lu", 0.2662, 0.4436, 0.7155], ["O", 0.8508, 0.6737, 0.6371], ["O", 0.6867, 0.2596, 0.9086], ["O", 0.0783, 0.6033, 0.9099], ["N", 0.6628, 0.8138, 0.6382], ["O", 0.6196, 0.7108, 0.7505], ["Lu", 0.2513, 0.8145, 0.8854], ["O", 0.9557, 0.3935, 0.7428], ["Lu", 0.8767, 0.4476, 0.8909], ["O", 0.8624, 0.0758, 0.7267], ["Lu", 0.5564, 0.0361, 0.7805], ["O", 0.7896, 0.7249, 0.8051], ["O", 0.9266, 0.9446, 0.8468], ["O", 0.5811, 0.8799, 0.6898], ["Lu", 0.8545, 0.8437, 0.658], ["O", 0.5375, 0.5004, 0.9006], ["Hf", 0.5206, 0.1798, 0.9368], ["O", 0.2563, 0.2041, 0.7929], ["Hf", 0.4082, 0.7457, 0.8304], ["O", 0.6937, 0.4551, 0.6899], ["Hf", 0.1778, 0.6509, 0.6593], ["N", 0.2938, 0.7278, 0.9605], ["O", 0.1724, 0.817, 0.6355], ["Lu", 0.475, 0.3285, 0.8721], ["N", 0.7752, 0.7582, 0.9099], ["Lu", 0.676, 0.5675, 0.7242], ["O", 0.9977, 0.5169, 0.6885], ["O", 0.6546, 0.3403, 0.6358], ["Hf", 0.7652, 0.9008, 0.8205], ["Hf", 0.4237, 0.7076, 0.7651], ["O", 0.1793, 0.6764, 0.8465], ["O", 0.5947, 0.749, 0.8447], ["Lu", 0.9613, 0.8435, 0.8843], ["Lu", 0.8235, 0.4308, 0.771], ["O", 0.7136, 0.1646, 0.6873], ["O", 0.4255, 0.0985, 0.8005], ["N", 0.6222, 0.7782, 0.9574], ["N", 0.9131, 0.6487, 0.7499], ["Lu", 0.9158, 0.2939, 0.703], ["O", 0.335, 0.1329, 0.9618], ["N", 0.2464, 0.2265, 0.853], ["O", 0.0024, 0.0628, 0.9017], ["N", 0.9266, 0.1025, 0.6302], ["Lu", 0.0599, 0.0893, 0.7156], ["Lu", 0.8183, 0.9399, 0.9319], ["Lu", 0.1359, 0.2031, 0.6494], ["O", 0.0161, 0.505, 0.6342], ["O", 0.4336, 0.9752, 0.9104], ["O", 0.772, 0.7808, 0.7004], ["Lu", 0.679, 0.0135, 0.6527], ["Hf", 0.7902, 0.2637, 0.8296], ["O", 0.0174, 0.501, 0.9611], ["O", 0.8634, 0.6671, 0.9617], ["O", 0.4652, 0.4818, 0.702]]}, "structure_after_r2scan": {"lattice_angstrom": [[9.567, 5.524, 0.0], [-9.567, 5.524, 0.0], [0.0, 0.0, 47.079]], "sites_fractional": [["Ga", 0.0028, 0.5015, 0.5946], ["Ga", 0.1667, 0.8331, 0.5963], ["Ga", 0.9851, 0.0088, 0.5962], ["Ga", 0.1701, 0.3393, 0.5885], ["Ga", 0.334, 0.6704, 0.5942], ["Ga", 0.3331, 0.1621, 0.5969], ["Ga", 0.4894, 0.4871, 0.6002], ["Ga", 0.6613, 0.8215, 0.5982], ["Ga", 0.5017, 0.9975, 0.5978], ["Ga", 0.6629, 0.3283, 0.5965], ["Ga", 0.8308, 0.6638, 0.5974], ["Ga", 0.8462, 0.1587, 0.5956], ["N", 0.1656, 0.6685, 0.5812], ["N", 0.3347, 0.9982, 0.5829], ["N", 0.1652, 0.1664, 0.583], ["N", 0.3358, 0.5042, 0.581], ["N", 0.5018, 0.8333, 0.5821], ["N", 0.496, 0.3267, 0.5826], ["N", 0.6601, 0.6539, 0.5837], ["N", 0.8196, 0.9863, 0.5792], ["N", 0.6752, 0.1661, 0.5841], ["N", 0.8329, 0.4985, 0.583], ["N", 0.9983, 0.8399, 0.585], ["N", 0.0001, 0.334, 0.5811], ["Ga", 0.167, 0.6673, 0.5404], ["Ga", 0.3343, 0.9998, 0.5414], ["Ga", 0.1668, 0.1647, 0.5404], ["Ga", 0.3365, 0.5028, 0.5399], ["Ga", 0.5019, 0.8346, 0.5413], ["Ga", 0.4997, 0.3334, 0.5415], ["Ga", 0.6654, 0.6652, 0.5422], ["Ga", 0.8307, 0.9974, 0.5396], ["Ga", 0.6676, 0.1662, 0.542], ["Ga", 0.8325, 0.5, 0.5414], ["Ga", 0.9992, 0.834, 0.542], ["Ga", 0.9981, 0.3333, 0.5396], ["N", 0.0, 0.5, 0.5272], ["N", 0.1667, 0.8333, 0.5272], ["N", 0.0, 0.0, 0.5272], ["N", 0.1667, 0.3333, 0.5272], ["N", 0.3333, 0.6667, 0.5272], ["N", 0.3333, 0.1667, 0.5272], ["N", 0.5, 0.5, 0.5272], ["N", 0.6667, 0.8333, 0.5272], ["N", 0.5, 0.0, 0.5272], ["N", 0.6667, 0.3333, 0.5272], ["N", 0.8333, 0.6667, 0.5272], ["N", 0.8333, 0.1667, 0.5272], ["Ga", 0.0, 0.5, 0.4856], ["Ga", 0.1667, 0.8333, 0.4856], ["Ga", 0.0, 0.0, 0.4856], ["Ga", 0.1667, 0.3333, 0.4856], ["Ga", 0.3333, 0.6667, 0.4856], ["Ga", 0.3333, 0.1667, 0.4856], ["Ga", 0.5, 0.5, 0.4856], ["Ga", 0.6667, 0.8333, 0.4856], ["Ga", 0.5, 0.0, 0.4856], ["Ga", 0.6667, 0.3333, 0.4856], ["Ga", 0.8333, 0.6667, 0.4856], ["Ga", 0.8333, 0.1667, 0.4856], ["N", 0.1667, 0.6667, 0.472], ["N", 0.3333, 1.0, 0.472], ["N", 0.1667, 0.1667, 0.472], ["N", 0.3333, 0.5, 0.472], ["N", 0.5, 0.8333, 0.472], ["N", 0.5, 0.3333, 0.472], ["N", 0.6667, 0.6667, 0.472], ["N", 0.8333, 1.0, 0.472], ["N", 0.6667, 0.1667, 0.472], ["N", 0.8333, 0.5, 0.472], ["N", 0.0, 0.8333, 0.472], ["N", 1.0, 0.3333, 0.472], ["Ga", 0.1667, 0.6667, 0.4305], ["Ga", 0.3333, 1.0, 0.4305], ["Ga", 0.1667, 0.1667, 0.4305], ["Ga", 0.3333, 0.5, 0.4305], ["Ga", 0.5, 0.8333, 0.4305], ["Ga", 0.5, 0.3333, 0.4305], ["Ga", 0.6667, 0.6667, 0.4305], ["Ga", 0.8333, 1.0, 0.4305], ["Ga", 0.6667, 0.1667, 0.4305], ["Ga", 0.8333, 0.5, 0.4305], ["Ga", 0.0, 0.8333, 0.4305], ["Ga", 1.0, 0.3333, 0.4305], ["N", 0.0, 0.5, 0.4169], ["N", 0.1667, 0.8333, 0.4169], ["N", 0.0, 0.0, 0.4169], ["N", 0.1667, 0.3333, 0.4169], ["N", 0.3333, 0.6667, 0.4169], ["N", 0.3333, 0.1667, 0.4169], ["N", 0.5, 0.5, 0.4169], ["N", 0.6667, 0.8333, 0.4169], ["N", 0.5, 0.0, 0.4169], ["N", 0.6667, 0.3333, 0.4169], ["N", 0.8333, 0.6667, 0.4169], ["N", 0.8333, 0.1667, 0.4169], ["Ga", 0.0, 0.5, 0.3753], ["Ga", 0.1667, 0.8333, 0.3753], ["Ga", 0.0, 0.0, 0.3753], ["Ga", 0.1667, 0.3333, 0.3753], ["Ga", 0.3333, 0.6667, 0.3753], ["Ga", 0.3333, 0.1667, 0.3753], ["Ga", 0.5, 0.5, 0.3753], ["Ga", 0.6667, 0.8333, 0.3753], ["Ga", 0.5, 0.0, 0.3753], ["Ga", 0.6667, 0.3333, 0.3753], ["Ga", 0.8333, 0.6667, 0.3753], ["Ga", 0.8333, 0.1667, 0.3753], ["N", 0.1667, 0.6667, 0.3617], ["N", 0.3333, 1.0, 0.3617], ["N", 0.1667, 0.1667, 0.3617], ["N", 0.3333, 0.5, 0.3617], ["N", 0.5, 0.8333, 0.3617], ["N", 0.5, 0.3333, 0.3617], ["N", 0.6667, 0.6667, 0.3617], ["N", 0.8333, 1.0, 0.3617], ["N", 0.6667, 0.1667, 0.3617], ["N", 0.8333, 0.5, 0.3617], ["N", 0.0, 0.8333, 0.3617], ["N", 1.0, 0.3333, 0.3617], ["H", 0.3333, 1.0, 0.34], ["H", 0.1667, 0.1667, 0.34], ["H", 0.3333, 0.5, 0.34], ["H", 0.5, 0.8333, 0.34], ["H", 0.6667, 0.6667, 0.34], ["H", 0.6667, 0.1667, 0.34], ["H", 0.8333, 0.5, 0.34], ["H", 0.0, 0.8333, 0.34], ["H", 1.0, 0.3333, 0.34], ["Ga", 0.9989, 0.4946, 0.999], ["Ga", 0.1759, 0.8363, 0.0078], ["Ga", 0.0044, 0.0057, 0.9981], ["Ga", 0.173, 0.3364, 0.9954], ["Ga", 0.3309, 0.6818, 0.9975], ["Ga", 0.334, 0.1646, 0.9993], ["Ga", 0.4977, 0.5021, 0.0062], ["Ga", 0.6573, 0.8238, 0.9961], ["Ga", 0.5107, 0.0074, 0.9987], ["Ga", 0.6653, 0.3424, 0.9977], ["Ga", 0.8419, 0.6675, 0.0002], ["Ga", 0.8277, 0.1647, 0.0047], ["N", 0.1608, 0.6623, 0.0156], ["N", 0.3418, 0.0033, 0.0147], ["N", 0.1703, 0.1713, 0.0126], ["N", 0.3327, 0.5093, 0.0123], ["N", 0.5021, 0.8365, 0.0138], ["N", 0.4965, 0.3336, 0.0142], ["N", 0.6721, 0.666, 0.0134], ["N", 0.8295, 0.9957, 0.0118], ["N", 0.6702, 0.1796, 0.0146], ["N", 0.8349, 0.4987, 0.0135], ["N", 0.006, 0.8393, 0.0135], ["N", 0.0026, 0.329, 0.0123], ["Ga", 0.166, 0.6643, 0.0562], ["Ga", 0.3366, 0.0023, 0.0559], ["Ga", 0.1674, 0.1681, 0.054], ["Ga", 0.3311, 0.5013, 0.0546], ["Ga", 0.5002, 0.8335, 0.0544], ["Ga", 0.4999, 0.3321, 0.0555], ["Ga", 0.6685, 0.6682, 0.0553], ["Ga", 0.8322, 0.9979, 0.0544], ["Ga", 0.6661, 0.1685, 0.0556], ["Ga", 0.8332, 0.4988, 0.0546], ["Ga", 0.9995, 0.8343, 0.0555], ["Ga", 0.0017, 0.3336, 0.0546], ["N", 0.0, 0.5, 0.0688], ["N", 0.1667, 0.8333, 0.0688], ["N", 0.0, 0.0, 0.0688], ["N", 0.1667, 0.3333, 0.0688], ["N", 0.3333, 0.6667, 0.0688], ["N", 0.3333, 0.1667, 0.0688], ["N", 0.5, 0.5, 0.0688], ["N", 0.6667, 0.8333, 0.0688], ["N", 0.5, 0.0, 0.0688], ["N", 0.6667, 0.3333, 0.0688], ["N", 0.8333, 0.6667, 0.0688], ["N", 0.8333, 0.1667, 0.0688], ["Ga", 0.0, 0.5, 0.1103], ["Ga", 0.1667, 0.8333, 0.1103], ["Ga", 0.0, 0.0, 0.1103], ["Ga", 0.1667, 0.3333, 0.1103], ["Ga", 0.3333, 0.6667, 0.1103], ["Ga", 0.3333, 0.1667, 0.1103], ["Ga", 0.5, 0.5, 0.1103], ["Ga", 0.6667, 0.8333, 0.1103], ["Ga", 0.5, 0.0, 0.1103], ["Ga", 0.6667, 0.3333, 0.1103], ["Ga", 0.8333, 0.6667, 0.1103], ["Ga", 0.8333, 0.1667, 0.1103], ["N", 0.1667, 0.6667, 0.1239], ["N", 0.3333, 1.0, 0.1239], ["N", 0.1667, 0.1667, 0.1239], ["N", 0.3333, 0.5, 0.1239], ["N", 0.5, 0.8333, 0.1239], ["N", 0.5, 0.3333, 0.1239], ["N", 0.6667, 0.6667, 0.1239], ["N", 0.8333, 1.0, 0.1239], ["N", 0.6667, 0.1667, 0.1239], ["N", 0.8333, 0.5, 0.1239], ["N", 0.0, 0.8333, 0.1239], ["N", 1.0, 0.3333, 0.1239], ["Ga", 0.1667, 0.6667, 0.1655], ["Ga", 0.3333, 1.0, 0.1655], ["Ga", 0.1667, 0.1667, 0.1655], ["Ga", 0.3333, 0.5, 0.1655], ["Ga", 0.5, 0.8333, 0.1655], ["Ga", 0.5, 0.3333, 0.1655], ["Ga", 0.6667, 0.6667, 0.1655], ["Ga", 0.8333, 1.0, 0.1655], ["Ga", 0.6667, 0.1667, 0.1655], ["Ga", 0.8333, 0.5, 0.1655], ["Ga", 0.0, 0.8333, 0.1655], ["Ga", 1.0, 0.3333, 0.1655], ["N", 0.0, 0.5, 0.1791], ["N", 0.1667, 0.8333, 0.1791], ["N", 0.0, 0.0, 0.1791], ["N", 0.1667, 0.3333, 0.1791], ["N", 0.3333, 0.6667, 0.1791], ["N", 0.3333, 0.1667, 0.1791], ["N", 0.5, 0.5, 0.1791], ["N", 0.6667, 0.8333, 0.1791], ["N", 0.5, 0.0, 0.1791], ["N", 0.6667, 0.3333, 0.1791], ["N", 0.8333, 0.6667, 0.1791], ["N", 0.8333, 0.1667, 0.1791], ["Ga", 0.0, 0.5, 0.2207], ["Ga", 0.1667, 0.8333, 0.2207], ["Ga", 0.0, 0.0, 0.2207], ["Ga", 0.1667, 0.3333, 0.2207], ["Ga", 0.3333, 0.6667, 0.2207], ["Ga", 0.3333, 0.1667, 0.2207], ["Ga", 0.5, 0.5, 0.2207], ["Ga", 0.6667, 0.8333, 0.2207], ["Ga", 0.5, 0.0, 0.2207], ["Ga", 0.6667, 0.3333, 0.2207], ["Ga", 0.8333, 0.6667, 0.2207], ["Ga", 0.8333, 0.1667, 0.2207], ["N", 0.1667, 0.6667, 0.2343], ["N", 0.3333, 1.0, 0.2343], ["N", 0.1667, 0.1667, 0.2343], ["N", 0.3333, 0.5, 0.2343], ["N", 0.5, 0.8333, 0.2343], ["N", 0.5, 0.3333, 0.2343], ["N", 0.6667, 0.6667, 0.2343], ["N", 0.8333, 1.0, 0.2343], ["N", 0.6667, 0.1667, 0.2343], ["N", 0.8333, 0.5, 0.2343], ["N", 0.0, 0.8333, 0.2343], ["N", 1.0, 0.3333, 0.2343], ["H", 0.3333, 1.0, 0.2559], ["H", 0.1667, 0.1667, 0.2559], ["H", 0.3333, 0.5, 0.2559], ["H", 0.5, 0.8333, 0.2559], ["H", 0.6667, 0.6667, 0.2559], ["H", 0.6667, 0.1667, 0.2559], ["H", 0.8333, 0.5, 0.2559], ["H", 0.0, 0.8333, 0.2559], ["H", 1.0, 0.3333, 0.2559], ["N", 0.4269, 0.4454, 0.638], ["Lu", 0.0124, 0.6991, 0.8306], ["Lu", 0.474, 0.6363, 0.6603], ["O", 0.3219, 0.7469, 0.794], ["Lu", 0.5815, 0.7086, 0.8881], ["O", 0.0879, 0.3072, 0.8127], ["N", 0.9704, 0.3458, 0.865], ["Hf", 0.1019, 0.4775, 0.8354], ["O", 0.5821, 0.8608, 0.7995], ["O", 0.6606, 0.9345, 0.906], ["Lu", 0.6731, 0.6011, 0.9391], ["O", 0.1054, 0.2818, 0.6873], ["O", 0.2086, 0.3655, 0.9575], ["O", 0.5177, 0.0059, 0.6362], ["Lu", 0.6171, 0.0685, 0.88], ["O", 0.267, 0.6117, 0.74], ["O", 0.5163, 0.4374, 0.8272], ["N", 0.0719, 0.0032, 0.6725], ["O", 0.1581, 0.8922, 0.8575], ["Hf", 0.9618, 0.8343, 0.77], ["Hf", 0.6963, 0.8799, 0.7239], ["O", 0.3985, 0.1197, 0.6877], ["N", 0.9384, 0.4813, 0.8142], ["N", 0.5709, 0.0458, 0.9615], ["Lu", 0.4295, 0.2263, 0.7663], ["O", 0.4156, 0.5395, 0.7861], ["Hf", 0.6063, 0.5631, 0.7939], ["O", 0.012, 0.015, 0.9598], ["O", 0.9, 0.6285, 0.8695], ["Lu", 0.8328, 0.4807, 0.6571], ["O", 0.7821, 0.0768, 0.8436], ["Lu", 0.0861, 0.6363, 0.7263], ["O", 0.1506, 0.2684, 0.7428], ["N", 0.6207, 0.4336, 0.7664], ["Lu", 0.527, 0.0459, 0.7062], ["O", 0.6298, 0.3682, 0.9604], ["Lu", 0.2455, 0.0461, 0.8231], ["O", 0.096, 0.8642, 0.7994], ["O", 0.3344, 0.6723, 0.6329], ["Lu", 0.2121, 0.5365, 0.935], ["O", 0.5371, 0.8991, 0.7432], ["O", 0.3977, 0.1989, 0.9075], ["N", 0.7756, 0.2111, 0.7882], ["Lu", 0.4992, 0.3322, 0.6663], ["O", 0.6484, 0.2589, 0.8534], ["Hf", 0.3024, 0.3599, 0.8193], ["O", 0.3138, 0.5373, 0.8393], ["O", 0.4469, 0.9034, 0.8563], ["Lu", 0.0239, 0.1605, 0.8615], ["O", 0.5314, 0.138, 0.744], ["Lu", 0.0693, 0.7104, 0.9457], ["Lu", 0.9761, 0.2107, 0.7727], ["Hf", 0.4955, 0.8603, 0.9386], ["O", 0.2841, 0.5852, 0.6832], ["O", 0.0957, 0.9628, 0.7426], ["O", 0.2988, 0.1391, 0.6359], ["Lu", 0.1929, 0.099, 0.9284], ["O", 0.8893, 0.9859, 0.783], ["O", 0.206, 0.7997, 0.6904], ["Hf", 0.2344, 0.9722, 0.6655], ["O", 0.1332, 0.884, 0.9167], ["O", 0.3893, 0.6904, 0.908], ["Lu", 0.2728, 0.4461, 0.7156], ["O", 0.8532, 0.6638, 0.6372], ["O", 0.6956, 0.262, 0.9093], ["O", 0.0867, 0.6066, 0.9094], ["N", 0.6728, 0.8149, 0.6382], ["O", 0.6241, 0.7091, 0.751], ["Lu", 0.2601, 0.8181, 0.8855], ["O", 0.9641, 0.3965, 0.743], ["Lu", 0.8831, 0.4493, 0.8906], ["O", 0.8665, 0.0742, 0.7257], ["Lu", 0.5679, 0.0405, 0.7804], ["O", 0.7948, 0.7288, 0.8043], ["O", 0.936, 0.9482, 0.8462], ["O", 0.595, 0.8902, 0.69], ["Lu", 0.8556, 0.8302, 0.6593], ["O", 0.5452, 0.5048, 0.8999], ["Hf", 0.5296, 0.1824, 0.9365], ["O", 0.2631, 0.2053, 0.7924], ["Hf", 0.4158, 0.749, 0.8307], ["O", 0.6948, 0.4538, 0.6897], ["Hf", 0.1791, 0.6487, 0.6594], ["N", 0.2987, 0.7337, 0.9608], ["O", 0.1798, 0.8195, 0.6353], ["Lu", 0.4834, 0.3322, 0.8715], ["N", 0.7837, 0.7629, 0.9095], ["Lu", 0.6847, 0.5675, 0.7246], ["O", 0.0015, 0.5134, 0.6883], ["O", 0.6517, 0.3378, 0.6353], ["Hf", 0.7725, 0.9034, 0.8201], ["Hf", 0.428, 0.7085, 0.7655], ["O", 0.1905, 0.679, 0.8471], ["O", 0.6036, 0.7533, 0.8445], ["Lu", 0.9695, 0.8463, 0.8834], ["Lu", 0.8308, 0.4325, 0.7715], ["O", 0.7273, 0.1794, 0.6855], ["O", 0.4327, 0.0983, 0.7999], ["N", 0.6276, 0.7774, 0.9573], ["N", 0.914, 0.6486, 0.7489], ["Lu", 0.9255, 0.2942, 0.7037], ["O", 0.342, 0.1333, 0.9618], ["N", 0.2568, 0.2292, 0.8527], ["O", 0.012, 0.0651, 0.9015], ["N", 0.9332, 0.1145, 0.6289], ["Lu", 0.065, 0.0895, 0.716], ["Lu", 0.8286, 0.9452, 0.9315], ["Lu", 0.1358, 0.1993, 0.6494], ["O", 0.0191, 0.5041, 0.6336], ["O", 0.4438, 0.9801, 0.911], ["O", 0.7703, 0.7749, 0.7008], ["Lu", 0.6933, 0.0172, 0.6528], ["Hf", 0.8013, 0.2674, 0.8299], ["O", 0.0222, 0.5027, 0.9608], ["O", 0.8692, 0.6692, 0.9617], ["O", 0.4674, 0.4783, 0.701]]}, "definitions": "The barrier for holes is the channel's valence edge less the insulator's, and that for electrons is the insulator's conduction edge less the channel's. By our own rule, the glass's valence edge passes over one filled level for every 20 anions, which in oxides usually puts it 0.2 to 0.7 eV under the highest, and with nitrogen can put it further. Its conduction edge passes over up to as many empty levels that are spread over fewer than ten atoms.", "run_times": ["r²SCAN and HSE06 on the channel's crystal (4 atoms): 11 s on 16 vCPUs (Intel Xeon).", "melt, quench and vibrations of the glass with PET-MAD, 6 runs (100 atoms): 1,238 to 2,257 s each on 4 vCPUs (AMD EPYC, Intel Xeon).", "r²SCAN relaxation of the glass in the DFT code, 6 runs (100 atoms): 292 to 908 s each on 16 vCPUs (Intel Xeon).", "levels of the glass in the DFT code, once with HSE06 and twice with dielectric-dependent PBE0, 6 runs (100 atoms): 770 to 1,617 s each on 16 vCPUs (Intel Xeon).", "melt and quench of the insulator on the channel with PET-MAD, 10 runs (284 atoms): 658 to 1,977 s each on 16 vCPUs (AMD EPYC, Intel Xeon).", "r²SCAN relaxation of the stack in the DFT code, 10 runs (374 atoms): 599 to 1,873 s each on 16 vCPUs (Intel Xeon)."]}